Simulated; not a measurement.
{"formula": "EuIr2", "space_group": "Fd-3m", "property": "magnetic moments under pressure", "method": {"name": "r²SCAN, from cells of slightly less and more volume with the shape and atoms relaxed, at 0 K", "program": "dft", "known_error": "In our tests of r²SCAN on three strongly magnetic metals, the net moment's fall with pressure was within 12% of the measured one in two of them, but three times too small in YFe₂, and in 29 crystals whose d ln m/d ln V was 1 or more, another meta-GGA found no magnetic order in half, and typically differed by a factor of two in the rest."}, "notes": ["The values leave out spin–orbit coupling.", "The remaining notes are on the crystal's structure and ground state.", "r²SCAN puts Eu's filled 4f levels too high, which narrows the gap of a compound of divalent Eu or closes it, and its volume can be 5% too small. It also binds trivalent Eu too weakly, by about 0.6 eV for each Eu atom beyond its usual error, in our test against measurement.", "r²SCAN can give a metal moments that are too large, or that the real one lacks, and can choose the wrong order."], "values": {"log_moment_slope_with_log_volume": 0.2, "hydrostatic_bulk_modulus_GPa": 182}, "structure": {"origin_choice": 2, "cell": {"a": 7.616}, "sites": [["Eu", "8a", 0.125, 0.125, 0.125], ["Ir", "16d", 0.5, 0.5, 0.5]], "relaxed_in": "r²SCAN", "starting_structure": "a calculated one from the Materials Project"}, "ground_state": {"method": "r²SCAN", "program": "dft", "energy_above_hull_meV_per_atom": 0, "magnetic_order": "ferromagnetic"}, "notes_on_the_results": {"notes": ["With 2% less and more volume (steps of 0.02 in ln V), and the shape and atoms relaxed, in the same magnetic order, the pressure changes by +3.82 and −3.47 GPa, which is a bulk modulus of 182 GPa.", "The integral of the spin density's size, which is 2.56 μB per atom, changes by −0.39% when squeezed and by +0.40% when stretched, so d ln m/d ln V is 0.20. The net moment changes by +0.009 and −0.010 μB per formula unit."]}, "run_times": {"this_property": ["r²SCAN relaxation in a fixed cell, 3 runs (6 atoms, 9×9×9 k-mesh, spin-polarised, 1 step): 9 to 12 s each on 16 vCPUs (AMD EPYC), summing to 30 s."]}}